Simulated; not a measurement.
{"formula": "Tl3OAt", "space_group": "P6_3/mmc", "property": "effective masses", "method": {"name": "r²SCAN+rVV10 without spin–orbit coupling or phonons, as the bare bands' conductivity masses, averaged over each edge's carriers at 300 K", "program": "The DFT code and BoltzTraP2 26.3.1", "known_error": "Without spin–orbit coupling, masses in compounds of Tl, Pb, Bi, Po or At can be far off, and in our tests on two lead chalcogenides were about four times the measured ones or more."}, "notes": ["A carrier's mass is the harmonic mean over directions.", "The distance to the next band is the least at one k-point, among the states within 0.1 eV of the edge.", "Spin–orbit coupling on its heavy atoms can change the masses markedly.", "The remaining notes are on the crystal's structure and ground state.", "Nearly all the compounds of At from which the hull is built are copies of like elements' compounds, so a missing competing phase is likelier than usual.", "Spin–orbit coupling, left out unless a result names it, is strong in At. In our r²SCAN tests it raised four astatides' formation energies by 0.2 eV per At atom, lowered KAtF₄'s by as much, and narrowed the astatides' gaps by up to 0.9 eV.", "The ground state's two gaps alone don't show whether spin–orbit coupling has inverted the bands.", "The gap in r²SCAN+rVV10 is typically 20 to 30% too narrow, by our tests.", "With spin–orbit coupling a gap in r²SCAN+rVV10 is usually too narrow, unless the bands are inverted, so it needn't be nearer the real one than the gap without."], "structure": {"cell": {"a": 7.251, "c": 6.414}, "sites": [["Tl", "6h", 0.8417, 0.6834, 0.25], ["O", "2a", 0, 0, 0], ["At", "2c", "1/3", "2/3", 0.25]], "relaxed_in": "r²SCAN+rVV10", "starting_structure": "a guess, made by putting other elements into another crystal's structure, with its cell estimated from like compounds, by learned potentials and a fit to DFT's volumes"}, "values": {"electron_mass_mₑ": 0.24, "electron_masses_by_direction_mₑ": {"in the ab plane": 0.16, "along c": 2.1}, "electron_density_of_states_mass_mₑ": 0.81, "effective_density_of_conduction_states_at_300_K_per_cm3": 1.8e+19, "conduction_bottom_at": "M", "distance_to_the_next_conduction_band_eV": 0.25, "hole_mass_mₑ": 0.4, "hole_masses_by_direction_mₑ": {"in the ab plane": 0.33, "along c": 0.64}, "hole_density_of_states_mass_mₑ": 0.84, "effective_density_of_valence_states_at_300_K_per_cm3": 1.9e+19, "valence_top_at": "M", "distance_to_the_next_valence_band_eV": 0.6}, "ground_state": {"method": "r²SCAN+rVV10", "program": "dft", "energy_above_hull_meV_per_atom": 0, "magnetic_order": "none"}, "run_times": {"this_property": ["r²SCAN+rVV10 single point with band energies (10 atoms, 4×4×4 k-mesh, bands at 28 k-points): 28 s on 4 vCPUs (Intel Xeon).", "r²SCAN+rVV10 single point with band energies, 5 runs (10 atoms, 4×4×4 k-mesh): from 17 s (bands at 121 k-points) to 40 s (bands at 243 k-points) on 16 vCPUs (Intel Xeon), summing to 2.6 min.", "BoltzTraP2, band interpolation and Boltzmann transport (10 atoms, 4 bands, 575 irreducible k-points): 23 s on 4 vCPUs (AMD EPYC).", "Together these used 45 vCPU-minutes."]}}